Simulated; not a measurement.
{"formula": "Mg2Ru2Ge", "space_group": "P4/mbm", "property": "Mössbauer parameters", "of": {"nucleus": "99Ru"}, "method": {"name": "r²SCAN", "program": "dft", "known_error": "In our tests its isomer shifts missed 11 measured ones by 0.06 mm/s on average, of a range of 1.9."}, "notes": ["The parameters are for atoms at rest. Velocities are for the γ ray of 89.4 keV. The coupling is eQVzz, for the excited level's tabulated quadrupole moment Q of +231 mb (Stone, IAEA, INDC(NDS)-0833, 2021).", "The hyperfine field rests on the calculated magnetic order, leaves out its orbital and dipolar parts, which can be as large, and isn't given as a value. In our tests on two oxides, with parallel spins, it was 0.9 and 2.9 times the measured one.", "The isomer shift is against Ru metal, from the density at the nucleus by a straight line that is fitted to the measured shifts of 11 sites. Four of those are complex ions, which we calculated in salts of our own choice. We haven't compared this nucleus's calculated couplings with measured ones.", "The gradients are those of the magnetic state, whose order, uneven filling of the orbitals or slight distortion can give a site a gradient or an asymmetry that the structure's symmetry forbids.", "Where the asymmetry is near 1, the signs and Vzz's axis say little."], "caution": "The crystal's structure or ground state is in some doubt; see the notes after the results.", "structure": {"cell": {"a": 6.235, "c": 4.278}, "sites": [["Mg", "4g", 0.1654, 0.6654, 0], ["Ru", "4h", 0.3595, 0.8595, 0.5], ["Ge", "2b", 0, 0, 0.5]], "relaxed_in": "r²SCAN", "starting_structure": "a calculated one from the Open Quantum Materials Database"}, "values": {"sites": {"Ru": {"isomer_shift_mm_per_s": -0.31, "quadrupole_coupling_mm_per_s": 0.22, "Vzz_1e21_V_per_m2": 2.88, "asymmetry": 0.96, "Vzz_axis": "at right angles to c (towards a neighbouring Ru)", "contact_hyperfine_field_T": null}}}, "ground_state": {"method": "r²SCAN", "program": "dft", "energy_above_hull_meV_per_atom": 27, "magnetic_order": "ferromagnetic", "kind_of_order_is_decided_in_this_method": false}, "notes_on_the_results": {"notes": ["At Ru the calculation gives a contact hyperfine field of −3.6 T, counted as positive along the crystal's net spin moment.", "By Löwdin's projections, Ru's d orbitals hold 7.78 electrons, and dxy + dx²−y² − (dxz + dyz)/2 − dz² is +0.30, with z along the axis of Vzz. These counts move charge from anions to cations, so they compare only between sites with like neighbours, and to about 0.03 electron. A positive imbalance makes Vzz more positive, but uneven p orbitals, which aren't counted, often outweigh it.", "The remaining notes are on the crystal's structure and ground state.", "The magnetic order is undecided, since the lowest states are too close to rank with confidence. DFT often gives a metal weak moments that the real one lacks, so this one's may not be real."]}, "run_times": {"this_property": ["r²SCAN single point with electric field gradients, 2 runs (10 atoms, spin-polarised): 30 s (1,152 k-points) and 52 s (2,420 k-points) on 16 vCPUs (AMD EPYC).", "r²SCAN single point (10 atoms, 512 k-points, spin-polarised): 65 s on 4 vCPUs (AMD EPYC).", "Together these used 26 vCPU-minutes."]}}